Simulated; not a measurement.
{"formula": "Mg4PdIn2", "space_group": "Cmmm", "property": "plasma frequency and Fermi velocity", "method": {"name": "r²SCAN", "program": "The DFT code and BoltzTraP2 26.3.1", "known_error": "In our tests on 28 metals, its plasma frequencies missed the measured ones by 13% in the median and were mostly too high, most of all in the magnets Fe and FeSn, at 1.7 and 2.6 times the measured."}, "notes": ["BoltzTraP2 interpolated the bands from 1600 irreducible k-points. The sums over the Fermi surface are at 300 K, without spin–orbit coupling. The plasma frequency is Drude's, unscreened. All electrons are taken to have one mean free path λ, which isn't calculated. Correlations that make electrons heavier are left out."], "values": {"plasma_frequency_eV": 5.42, "rms_fermi_velocity_1e5_m_per_s": 9.05, "resistivity_times_mean_free_path_1e-16_ohm_m2": 16.0, "lowest_plasma_frequency_eV": 4.72, "highest_plasma_frequency_eV": 5.9, "resistivity_times_mean_free_path_along_best_axis_1e-16_ohm_m2": 13.4, "resistivity_times_mean_free_path_along_worst_axis_1e-16_ohm_m2": 20.2}, "structure": {"cell": {"a": 7.424, "b": 8.7, "c": 4.611}, "sites": [["Mg", "4e", 0.25, 0.25, 0], ["Mg", "4j", 0, 0.195, 0.5], ["Pd", "2a", 0, 0, 0], ["In", "4h", 0.3053, 0, 0.5]], "relaxed_in": "r²SCAN", "starting_structure": "a calculated one from the Alexandria database"}, "ground_state": {"method": "r²SCAN", "program": "dft", "energy_above_hull_meV_per_atom": 77, "magnetic_order": "none"}, "notes_on_the_results": {"notes": ["The plasma frequency is 5.90 eV along a, 5.57 along c and 4.72 along b, with a root mean square of 5.42. On their own k-mesh, these sums have 0.29 states per eV and atom at the Fermi level.", "The resistivity times λ is 13.4 × 10⁻¹⁶ Ω m² along a, 15.7 along c and 20.2 along b, with a harmonic mean of 16.0."]}, "run_times": {"this_property": ["r²SCAN single point with band energies (7 atoms, 288 k-points, bands at 92 k-points): 19 s on 4 vCPUs (Intel Xeon).", "r²SCAN single point with band energies, 6 runs (7 atoms, 288 k-points): from 8 s (bands at 320 k-points) to 48 s (bands at 1,600 k-points) on 16 vCPUs, summing to 1.7 min.", "BoltzTraP2, band interpolation and Boltzmann transport, 4 runs (7 atoms, 5 bands): from 11 s (240 irreducible k-points) to 22 s (1,600 irreducible k-points) on 4 vCPUs (Intel Xeon), summing to 56 s.", "Together these used 32 vCPU-minutes."]}}